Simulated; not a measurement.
{"series": "Fluorite oxides with 1 uncompensated anion vacancy, in a cell of 32 formula units, as a (001) film at 0% strain", "what_changes": "the host", "about": "These values are gathered from the members' own records, and the series may have further members that aren't given here. A pair of members is compared in the methods that have both. The methods disagree on it if two put it in opposite orders, each by more than any stated margin, and it's otherwise too close to tell if one is within that margin. Signs are counted likewise. A percentage is null where the mean size is within the margin. Agreement between methods doesn't show that they're right.", "quantities": [{"quantity": "the monoclinic (P2₁/c) phase's energy over that of the polar phase in the film's named orientation, in meV per formula unit", "methods_and_checks": ["DFT, from structures that the learned potential PET-MAD proposed. Each semilocal functional has its own relaxations, and any other method is a single point on those of r²SCAN+rVV10. A film is a bulk cell, strained from its own composition's stress-free polar phase. This phase takes its lowest orientation on that plane in r²SCAN+rVV10, while the polar one that it's set against isn't turned. The other methods mostly keep that orientation, which needn't be their lowest. The nearest checks against measurements follow, for r²SCAN+rVV10. The tetragonal phase's energy over the monoclinic's at 0 K, against the heats of that change in hot HfO2 and ZrO2: 28% too high on 2 values (mark 30%); the change is 98% off. This missed our marks. Whether the dopants with which one lab found a high remanent polarisation (Y, La, Sr, Ba, Nd, Sm and Er) favour polar over monoclinic HfO2, at 6.25%, more than those with a low one (Al, Ga, In, Mg, Co and Ni): 42 of 42 pairs go the right way. This met our marks. The order within either group wasn't tested. Which way HfO2's phases move with more Y, Sr, Ba, Mg or Ce, against experiment: 5 of 6 go the right way. This met our marks. The wrong one is Mg's."], "members": [{"member": "Hf0.5Zr0.5O2", "r²SCAN+rVV10": -28.9, "r²SCAN": -42.9, "PBEsol": -45.1, "LDA": -34.0, "HSE06": -50.3}, {"member": "HfO2", "r²SCAN+rVV10": -33.7, "r²SCAN": -48.3, "PBEsol": -49.4, "LDA": -39.4, "HSE06": -53.0}, {"member": "ZrO2", "r²SCAN+rVV10": -25.1, "r²SCAN": -38.4, "PBEsol": -42.0, "LDA": -29.9, "HSE06": -48.6}], "agreement": {"margin": 2.0, "all methods": {"on_each_member's_sign": {"agree": 3, "disagree": 0}, "on_each_pair's_order": {"agree": 2, "disagree": 0, "too_close_to_tell": 1}}, "r²SCAN against r²SCAN+rVV10": {"on_each_member's_sign": {"agree": 3, "disagree": 0}, "on_each_pair's_order": {"agree": 3, "disagree": 0}, "mean_difference": -14.0, "mean_absolute_difference_as_percent_of_the_mean_size": 47.8, "mean_absolute_difference_in_changes_between_members_as_percent_of_their_mean_size": 15.1}, "PBEsol against r²SCAN+rVV10": {"on_each_member's_sign": {"agree": 3, "disagree": 0}, "on_each_pair's_order": {"agree": 3, "disagree": 0}, "mean_difference": -16.3, "mean_absolute_difference_as_percent_of_the_mean_size": 55.6, "mean_absolute_difference_in_changes_between_members_as_percent_of_their_mean_size": 14.0}, "LDA against r²SCAN+rVV10": {"on_each_member's_sign": {"agree": 3, "disagree": 0}, "on_each_pair's_order": {"agree": 3, "disagree": 0}, "mean_difference": -5.2, "mean_absolute_difference_as_percent_of_the_mean_size": 17.8, "mean_absolute_difference_in_changes_between_members_as_percent_of_their_mean_size": 10.5}, "HSE06 against r²SCAN+rVV10": {"on_each_member's_sign": {"agree": 3, "disagree": 0}, "on_each_pair's_order": {"agree": 2, "disagree": 0, "too_close_to_tell": 1}, "mean_difference": -21.4, "mean_absolute_difference_as_percent_of_the_mean_size": 73.2, "mean_absolute_difference_in_changes_between_members_as_percent_of_their_mean_size": 48.8}}}, {"quantity": "the tetragonal (P4₂/nmc) phase's energy over that of the polar phase in the film's named orientation, in meV per formula unit", "methods_and_checks": ["DFT, from structures that the learned potential PET-MAD proposed. Each semilocal functional has its own relaxations, and any other method is a single point on those of r²SCAN+rVV10. A film is a bulk cell, strained from its own composition's stress-free polar phase. This phase takes its lowest orientation on that plane in r²SCAN+rVV10, while the polar one that it's set against isn't turned. The other methods mostly keep that orientation, which needn't be their lowest. The nearest checks against measurements follow, for r²SCAN+rVV10. The tetragonal phase's energy over the monoclinic's at 0 K, against the heats of that change in hot HfO2 and ZrO2: 28% too high on 2 values (mark 30%); the change is 98% off. This missed our marks. Whether the dopants with which one lab found a high remanent polarisation (Y, La, Sr, Ba, Nd, Sm and Er) favour polar over monoclinic HfO2, at 6.25%, more than those with a low one (Al, Ga, In, Mg, Co and Ni): 42 of 42 pairs go the right way. This met our marks. The order within either group wasn't tested. Which way HfO2's phases move with more Y, Sr, Ba, Mg or Ce, against experiment: 5 of 6 go the right way. This met our marks. The wrong one is Mg's."], "members": [{"member": "Hf0.5Zr0.5O2", "r²SCAN+rVV10": 56.6, "r²SCAN": 57.5, "PBEsol": 55.0, "LDA": 48.2, "HSE06": 55.9}, {"member": "HfO2", "r²SCAN+rVV10": 82.5, "r²SCAN": 82.4, "PBEsol": 78.1, "LDA": 74.7, "HSE06": 77.6}, {"member": "ZrO2", "r²SCAN+rVV10": 30.2, "r²SCAN": 32.1, "PBEsol": 31.5, "LDA": 21.4, "HSE06": 34.5}], "agreement": {"margin": 2.0, "all methods": {"on_each_member's_sign": {"agree": 3, "disagree": 0}, "on_each_pair's_order": {"agree": 3, "disagree": 0}}, "r²SCAN against r²SCAN+rVV10": {"on_each_member's_sign": {"agree": 3, "disagree": 0}, "on_each_pair's_order": {"agree": 3, "disagree": 0}, "mean_difference": 0.9, "mean_absolute_difference_as_percent_of_the_mean_size": 1.7, "mean_absolute_difference_in_changes_between_members_as_percent_of_their_mean_size": 3.8}, "PBEsol against r²SCAN+rVV10": {"on_each_member's_sign": {"agree": 3, "disagree": 0}, "on_each_pair's_order": {"agree": 3, "disagree": 0}, "mean_difference": -1.57, "mean_absolute_difference_as_percent_of_the_mean_size": 4.3, "mean_absolute_difference_in_changes_between_members_as_percent_of_their_mean_size": 10.9}, "LDA against r²SCAN+rVV10": {"on_each_member's_sign": {"agree": 3, "disagree": 0}, "on_each_pair's_order": {"agree": 3, "disagree": 0}, "mean_difference": -8.33, "mean_absolute_difference_as_percent_of_the_mean_size": 14.8, "mean_absolute_difference_in_changes_between_members_as_percent_of_their_mean_size": 1.9}, "HSE06 against r²SCAN+rVV10": {"on_each_member's_sign": {"agree": 3, "disagree": 0}, "on_each_pair's_order": {"agree": 3, "disagree": 0}, "mean_difference": -0.433, "mean_absolute_difference_as_percent_of_the_mean_size": 5.8, "mean_absolute_difference_in_changes_between_members_as_percent_of_their_mean_size": 17.6}}}, {"quantity": "the best-oriented polar phase's energy over that of the polar phase in the film's named orientation, in meV per formula unit", "methods_and_checks": ["DFT, from structures that the learned potential PET-MAD proposed. Each semilocal functional has its own relaxations, and any other method is a single point on those of r²SCAN+rVV10. A film is a bulk cell, strained from its own composition's stress-free polar phase. This phase takes its lowest orientation on that plane in r²SCAN+rVV10, while the polar one that it's set against isn't turned. The other methods mostly keep that orientation, which needn't be their lowest. The nearest checks against measurements follow, for r²SCAN+rVV10. The tetragonal phase's energy over the monoclinic's at 0 K, against the heats of that change in hot HfO2 and ZrO2: 28% too high on 2 values (mark 30%); the change is 98% off. This missed our marks. Whether the dopants with which one lab found a high remanent polarisation (Y, La, Sr, Ba, Nd, Sm and Er) favour polar over monoclinic HfO2, at 6.25%, more than those with a low one (Al, Ga, In, Mg, Co and Ni): 42 of 42 pairs go the right way. This met our marks. The order within either group wasn't tested. Which way HfO2's phases move with more Y, Sr, Ba, Mg or Ce, against experiment: 5 of 6 go the right way. This met our marks. The wrong one is Mg's."], "members": [{"member": "Hf0.5Zr0.5O2", "r²SCAN+rVV10": 0.0, "r²SCAN": 0.0, "PBEsol": 0.0, "LDA": 0.0, "HSE06": 0.0}, {"member": "HfO2", "r²SCAN+rVV10": 0.0, "r²SCAN": 0.0, "PBEsol": 0.0, "LDA": 0.0, "HSE06": 0.0}, {"member": "ZrO2", "r²SCAN+rVV10": 0.0, "r²SCAN": 0.0, "PBEsol": 0.0, "LDA": 0.0, "HSE06": 0.0}], "agreement": {"margin": 2.0, "all methods": {"on_each_member's_sign": {"agree": 0, "disagree": 0, "too_close_to_tell": 3}, "on_each_pair's_order": {"agree": 0, "disagree": 0, "too_close_to_tell": 3}}, "r²SCAN against r²SCAN+rVV10": {"on_each_member's_sign": {"agree": 0, "disagree": 0, "too_close_to_tell": 3}, "on_each_pair's_order": {"agree": 0, "disagree": 0, "too_close_to_tell": 3}, "mean_difference": 0.0, "mean_absolute_difference_as_percent_of_the_mean_size": null, "mean_absolute_difference_in_changes_between_members_as_percent_of_their_mean_size": null}, "PBEsol against r²SCAN+rVV10": {"on_each_member's_sign": {"agree": 0, "disagree": 0, "too_close_to_tell": 3}, "on_each_pair's_order": {"agree": 0, "disagree": 0, "too_close_to_tell": 3}, "mean_difference": 0.0, "mean_absolute_difference_as_percent_of_the_mean_size": null, "mean_absolute_difference_in_changes_between_members_as_percent_of_their_mean_size": null}, "LDA against r²SCAN+rVV10": {"on_each_member's_sign": {"agree": 0, "disagree": 0, "too_close_to_tell": 3}, "on_each_pair's_order": {"agree": 0, "disagree": 0, "too_close_to_tell": 3}, "mean_difference": 0.0, "mean_absolute_difference_as_percent_of_the_mean_size": null, "mean_absolute_difference_in_changes_between_members_as_percent_of_their_mean_size": null}, "HSE06 against r²SCAN+rVV10": {"on_each_member's_sign": {"agree": 0, "disagree": 0, "too_close_to_tell": 3}, "on_each_pair's_order": {"agree": 0, "disagree": 0, "too_close_to_tell": 3}, "mean_difference": 0.0, "mean_absolute_difference_as_percent_of_the_mean_size": null, "mean_absolute_difference_in_changes_between_members_as_percent_of_their_mean_size": null}}}, {"quantity": "the polar phase's gap, in eV", "methods_and_checks": ["DFT, from structures that the learned potential PET-MAD proposed. Each semilocal functional has its own relaxations, and any other method is a single point on those of r²SCAN+rVV10. A film is a bulk cell, strained from its own composition's stress-free polar phase. The gap counts a defect's level. The nearest checks against measurements follow. The HSE06 gap, against a film of Hf0.5Zr0.5O2: 6% too high on 1 value (mark 10%). This met our marks."], "members": [{"member": "Hf0.5Zr0.5O2", "r²SCAN+rVV10": 1.78, "r²SCAN": 1.76, "PBEsol": 1.43, "LDA": 1.4, "HSE06": 2.41}, {"member": "HfO2", "r²SCAN+rVV10": 2.09, "r²SCAN": 2.08, "PBEsol": 1.72, "LDA": 1.67, "HSE06": 2.75}, {"member": "ZrO2", "r²SCAN+rVV10": 1.69, "r²SCAN": 1.67, "PBEsol": 1.35, "LDA": 1.32, "HSE06": 2.32}], "agreement": {"margin": 0.03, "all methods": {"on_each_member's_sign": {"agree": 3, "disagree": 0}, "on_each_pair's_order": {"agree": 3, "disagree": 0}}, "r²SCAN against r²SCAN+rVV10": {"on_each_member's_sign": {"agree": 3, "disagree": 0}, "on_each_pair's_order": {"agree": 3, "disagree": 0}, "mean_difference": -0.0167, "mean_absolute_difference_as_percent_of_the_mean_size": 0.9, "mean_absolute_difference_in_changes_between_members_as_percent_of_their_mean_size": 2.5}, "PBEsol against r²SCAN+rVV10": {"on_each_member's_sign": {"agree": 3, "disagree": 0}, "on_each_pair's_order": {"agree": 3, "disagree": 0}, "mean_difference": -0.353, "mean_absolute_difference_as_percent_of_the_mean_size": 19.1, "mean_absolute_difference_in_changes_between_members_as_percent_of_their_mean_size": 7.5}, "LDA against r²SCAN+rVV10": {"on_each_member's_sign": {"agree": 3, "disagree": 0}, "on_each_pair's_order": {"agree": 3, "disagree": 0}, "mean_difference": -0.39, "mean_absolute_difference_as_percent_of_the_mean_size": 21.0, "mean_absolute_difference_in_changes_between_members_as_percent_of_their_mean_size": 12.5}, "HSE06 against r²SCAN+rVV10": {"on_each_member's_sign": {"agree": 3, "disagree": 0}, "on_each_pair's_order": {"agree": 3, "disagree": 0}, "mean_difference": 0.64, "mean_absolute_difference_as_percent_of_the_mean_size": 34.5, "mean_absolute_difference_in_changes_between_members_as_percent_of_their_mean_size": 7.5}}}, {"quantity": "the barrier to uniform reversal by the tetragonal structure, in meV per formula unit", "methods_and_checks": ["DFT, from structures that the learned potential PET-MAD proposed. Each semilocal functional has its own relaxations, and any other method is a single point on those of r²SCAN+rVV10. A film is a bulk cell, strained from its own composition's stress-free polar phase. A barrier is its top over the starting state, so it leaves out the larger climb from any lower structure on the way. Barriers have no measured values. The nearest checks against measurements follow, for r²SCAN+rVV10. The steepest slope of a uniform reversal's energy against its polarisation, on the route where it's least, against the coercive fields along c of (111) HfO2 films with Ce, Y or Zr: 7.7 times as large on 5 values (mark 50%). This missed our marks. Films switch by nuclei and moving walls."], "members": [{"member": "Hf0.5Zr0.5O2", "note": "Its own record lists a doubt. In r²SCAN the band by the tetragonal structure settled on another way than in r²SCAN+rVV10, so its top (61.6 meV per formula unit) isn't counted as this route's barrier. In PBEsol the band by the tetragonal structure settled on another way than in r²SCAN+rVV10, so its top (61.2 meV per formula unit) isn't counted as this route's barrier.", "r²SCAN+rVV10": 63.3, "LDA": 60.2, "HSE06": 60.2}, {"member": "HfO2", "note": "Its own record lists a doubt. In r²SCAN the band by the tetragonal structure settled on another way than in r²SCAN+rVV10, so its top (83.2 meV per formula unit) isn't counted as this route's barrier.", "r²SCAN+rVV10": 85.9, "PBEsol": 81.3, "LDA": 81.6, "HSE06": 80.1}, {"member": "ZrO2", "r²SCAN+rVV10": 43.1, "r²SCAN": 41.2, "PBEsol": 43.4, "LDA": 42.0, "HSE06": 41.2}], "agreement": {"margin": 2.0, "all methods": {"on_each_member's_sign": {"agree": 3, "disagree": 0}, "on_each_pair's_order": {"agree": 3, "disagree": 0}}, "LDA against r²SCAN+rVV10": {"on_each_member's_sign": {"agree": 3, "disagree": 0}, "on_each_pair's_order": {"agree": 3, "disagree": 0}, "mean_difference": -2.83, "mean_absolute_difference_as_percent_of_the_mean_size": 4.4, "mean_absolute_difference_in_changes_between_members_as_percent_of_their_mean_size": 7.5}, "HSE06 against r²SCAN+rVV10": {"on_each_member's_sign": {"agree": 3, "disagree": 0}, "on_each_pair's_order": {"agree": 3, "disagree": 0}, "mean_difference": -3.6, "mean_absolute_difference_as_percent_of_the_mean_size": 5.6, "mean_absolute_difference_in_changes_between_members_as_percent_of_their_mean_size": 9.1}, "PBEsol against r²SCAN+rVV10": {"on_each_member's_sign": {"agree": 2, "disagree": 0}, "on_each_pair's_order": {"agree": 1, "disagree": 0}, "mean_difference": -2.15, "mean_absolute_difference_as_percent_of_the_mean_size": 3.8, "mean_absolute_difference_in_changes_between_members_as_percent_of_their_mean_size": 11.4}}}, {"quantity": "the barrier to uniform reversal across the cation planes, in meV per formula unit", "methods_and_checks": ["DFT, from structures that the learned potential PET-MAD proposed. Each semilocal functional has its own relaxations, and any other method is a single point on those of r²SCAN+rVV10. A film is a bulk cell, strained from its own composition's stress-free polar phase. A barrier is its top over the starting state, so it leaves out the larger climb from any lower structure on the way. Barriers have no measured values. The nearest checks against measurements follow, for r²SCAN+rVV10. The steepest slope of a uniform reversal's energy against its polarisation, on the route where it's least, against the coercive fields along c of (111) HfO2 films with Ce, Y or Zr: 7.7 times as large on 5 values (mark 50%). This missed our marks. Films switch by nuclei and moving walls."], "members": [{"member": "Hf0.5Zr0.5O2", "r²SCAN+rVV10": 139.9, "r²SCAN": 155.1, "PBEsol": 143.0, "LDA": 135.9, "HSE06": 174.7}, {"member": "HfO2", "r²SCAN+rVV10": 160.3, "r²SCAN": 176.1, "PBEsol": 160.9, "LDA": 153.7, "HSE06": 193.4}, {"member": "ZrO2", "r²SCAN+rVV10": 121.4, "r²SCAN": 136.5, "PBEsol": 126.0, "LDA": 118.9, "HSE06": 157.7}], "agreement": {"margin": 2.0, "all methods": {"on_each_member's_sign": {"agree": 3, "disagree": 0}, "on_each_pair's_order": {"agree": 3, "disagree": 0}}, "r²SCAN against r²SCAN+rVV10": {"on_each_member's_sign": {"agree": 3, "disagree": 0}, "on_each_pair's_order": {"agree": 3, "disagree": 0}, "mean_difference": 15.4, "mean_absolute_difference_as_percent_of_the_mean_size": 10.9, "mean_absolute_difference_in_changes_between_members_as_percent_of_their_mean_size": 1.8}, "PBEsol against r²SCAN+rVV10": {"on_each_member's_sign": {"agree": 3, "disagree": 0}, "on_each_pair's_order": {"agree": 3, "disagree": 0}, "mean_difference": 2.77, "mean_absolute_difference_as_percent_of_the_mean_size": 2.0, "mean_absolute_difference_in_changes_between_members_as_percent_of_their_mean_size": 10.3}, "LDA against r²SCAN+rVV10": {"on_each_member's_sign": {"agree": 3, "disagree": 0}, "on_each_pair's_order": {"agree": 3, "disagree": 0}, "mean_difference": -4.37, "mean_absolute_difference_as_percent_of_the_mean_size": 3.1, "mean_absolute_difference_in_changes_between_members_as_percent_of_their_mean_size": 10.5}, "HSE06 against r²SCAN+rVV10": {"on_each_member's_sign": {"agree": 3, "disagree": 0}, "on_each_pair's_order": {"agree": 3, "disagree": 0}, "mean_difference": 34.7, "mean_absolute_difference_as_percent_of_the_mean_size": 24.7, "mean_absolute_difference_in_changes_between_members_as_percent_of_their_mean_size": 8.2}}}, {"quantity": "the barrier on the lowest free path found, in meV per formula unit", "methods_and_checks": ["DFT, from structures that the learned potential PET-MAD proposed. Each semilocal functional has its own relaxations, and any other method is a single point on those of r²SCAN+rVV10. A film is a bulk cell, strained from its own composition's stress-free polar phase. A barrier is its top over the starting state, so it leaves out the larger climb from any lower structure on the way. On a free path the rows of atoms needn't reverse in step, so its barrier depends on the cell's size. The main method is r²SCAN+rVV10. The other methods have only the saddle that is highest in the main one. Barriers have no measured values. The nearest checks against measurements follow, for r²SCAN+rVV10. The steepest slope of a uniform reversal's energy against its polarisation, on the route where it's least, against the coercive fields along c of (111) HfO2 films with Ce, Y or Zr: 7.7 times as large on 5 values (mark 50%). This missed our marks. Films switch by nuclei and moving walls."], "members": [{"member": "Hf0.5Zr0.5O2", "r²SCAN+rVV10": 35.8, "r²SCAN": 36.7, "PBEsol": 32.7, "LDA": 34.8, "HSE06": 39.4}, {"member": "HfO2", "r²SCAN+rVV10": 37.9, "r²SCAN": 38.7, "PBEsol": 34.5, "LDA": 36.1, "HSE06": 41.1}, {"member": "ZrO2", "r²SCAN+rVV10": 33.8, "r²SCAN": 34.8, "PBEsol": 30.8, "LDA": 32.8, "HSE06": 38.1}], "agreement": {"margin": 2.0, "all methods": {"on_each_member's_sign": {"agree": 3, "disagree": 0}, "on_each_pair's_order": {"agree": 1, "disagree": 0, "too_close_to_tell": 2}}, "r²SCAN against r²SCAN+rVV10": {"on_each_member's_sign": {"agree": 3, "disagree": 0}, "on_each_pair's_order": {"agree": 1, "disagree": 0, "too_close_to_tell": 2}, "mean_difference": 0.9, "mean_absolute_difference_as_percent_of_the_mean_size": 2.5, "mean_absolute_difference_in_changes_between_members_as_percent_of_their_mean_size": 4.9}, "PBEsol against r²SCAN+rVV10": {"on_each_member's_sign": {"agree": 3, "disagree": 0}, "on_each_pair's_order": {"agree": 1, "disagree": 0, "too_close_to_tell": 2}, "mean_difference": -3.17, "mean_absolute_difference_as_percent_of_the_mean_size": 8.8, "mean_absolute_difference_in_changes_between_members_as_percent_of_their_mean_size": 9.8}, "LDA against r²SCAN+rVV10": {"on_each_member's_sign": {"agree": 3, "disagree": 0}, "on_each_pair's_order": {"agree": 1, "disagree": 0, "too_close_to_tell": 2}, "mean_difference": -1.27, "mean_absolute_difference_as_percent_of_the_mean_size": 3.5, "mean_absolute_difference_in_changes_between_members_as_percent_of_their_mean_size": 19.5}, "HSE06 against r²SCAN+rVV10": {"on_each_member's_sign": {"agree": 3, "disagree": 0}, "on_each_pair's_order": {"agree": 1, "disagree": 0, "too_close_to_tell": 2}, "mean_difference": 3.7, "mean_absolute_difference_as_percent_of_the_mean_size": 10.3, "mean_absolute_difference_in_changes_between_members_as_percent_of_their_mean_size": 26.8}}}, {"quantity": "the polarisation that reverses by the tetragonal structure, in μC/cm²", "methods_and_checks": ["DFT, from structures that the learned potential PET-MAD proposed. Each semilocal functional has its own relaxations, and any other method is a single point on those of r²SCAN+rVV10. A film is a bulk cell, strained from its own composition's stress-free polar phase. The nearest checks against measurements follow, for r²SCAN+rVV10. The polarisation by the tetragonal route, against spontaneous ones inferred from Y-doped HfO2 films: 12% off on 3 values (mark 20%). This met our marks. That polarisation, against √3 times the remanent one of (111) HfO2 films with Ce, Y or Zr: 2.1 times as large on 5 values (mark 20%); the changes are 46% off; 2 of 2 go the right way. This missed our marks. A remanent value counts only the part of a film that is polar and switches."], "members": [{"member": "Hf0.5Zr0.5O2", "r²SCAN+rVV10": 54.8, "r²SCAN": 52.7, "PBEsol": 55.4, "LDA": 57.7}, {"member": "HfO2", "r²SCAN+rVV10": 54.6, "r²SCAN": 52.7, "PBEsol": 55.1, "LDA": 57.6}, {"member": "ZrO2", "r²SCAN+rVV10": 54.7, "r²SCAN": 52.4, "PBEsol": 55.4, "LDA": 57.6}], "agreement": {"margin": 0.3, "all methods": {"on_each_member's_sign": {"agree": 3, "disagree": 0}, "on_each_pair's_order": {"agree": 0, "disagree": 0, "too_close_to_tell": 3}}, "r²SCAN against r²SCAN+rVV10": {"on_each_member's_sign": {"agree": 3, "disagree": 0}, "on_each_pair's_order": {"agree": 0, "disagree": 0, "too_close_to_tell": 3}, "mean_difference": -2.1, "mean_absolute_difference_as_percent_of_the_mean_size": 3.8, "mean_absolute_difference_in_changes_between_members_as_percent_of_their_mean_size": null}, "PBEsol against r²SCAN+rVV10": {"on_each_member's_sign": {"agree": 3, "disagree": 0}, "on_each_pair's_order": {"agree": 0, "disagree": 0, "too_close_to_tell": 3}, "mean_difference": 0.6, "mean_absolute_difference_as_percent_of_the_mean_size": 1.1, "mean_absolute_difference_in_changes_between_members_as_percent_of_their_mean_size": null}, "LDA against r²SCAN+rVV10": {"on_each_member's_sign": {"agree": 3, "disagree": 0}, "on_each_pair's_order": {"agree": 0, "disagree": 0, "too_close_to_tell": 3}, "mean_difference": 2.93, "mean_absolute_difference_as_percent_of_the_mean_size": 5.4, "mean_absolute_difference_in_changes_between_members_as_percent_of_their_mean_size": null}}}, {"quantity": "the polarisation that reverses across the cation planes, in μC/cm²", "methods_and_checks": ["DFT, from structures that the learned potential PET-MAD proposed. Each semilocal functional has its own relaxations, and any other method is a single point on those of r²SCAN+rVV10. A film is a bulk cell, strained from its own composition's stress-free polar phase. The nearest checks against measurements follow, for r²SCAN+rVV10. The polarisation by the tetragonal route, against spontaneous ones inferred from Y-doped HfO2 films: 12% off on 3 values (mark 20%). This met our marks. That polarisation, against √3 times the remanent one of (111) HfO2 films with Ce, Y or Zr: 2.1 times as large on 5 values (mark 20%); the changes are 46% off; 2 of 2 go the right way. This missed our marks. A remanent value counts only the part of a film that is polar and switches."], "members": [{"member": "Hf0.5Zr0.5O2", "r²SCAN+rVV10": 66.4, "r²SCAN": 67.9, "PBEsol": 66.1, "LDA": 65.7}, {"member": "HfO2", "r²SCAN+rVV10": 67.5, "r²SCAN": 68.8, "PBEsol": 67.1, "LDA": 66.6}, {"member": "ZrO2", "r²SCAN+rVV10": 65.4, "r²SCAN": 67.1, "PBEsol": 65.3, "LDA": 64.9}], "agreement": {"margin": 0.3, "all methods": {"on_each_member's_sign": {"agree": 3, "disagree": 0}, "on_each_pair's_order": {"agree": 3, "disagree": 0}}, "r²SCAN against r²SCAN+rVV10": {"on_each_member's_sign": {"agree": 3, "disagree": 0}, "on_each_pair's_order": {"agree": 3, "disagree": 0}, "mean_difference": 1.5, "mean_absolute_difference_as_percent_of_the_mean_size": 2.3, "mean_absolute_difference_in_changes_between_members_as_percent_of_their_mean_size": 19.0}, "PBEsol against r²SCAN+rVV10": {"on_each_member's_sign": {"agree": 3, "disagree": 0}, "on_each_pair's_order": {"agree": 3, "disagree": 0}, "mean_difference": -0.267, "mean_absolute_difference_as_percent_of_the_mean_size": 0.4, "mean_absolute_difference_in_changes_between_members_as_percent_of_their_mean_size": 14.3}, "LDA against r²SCAN+rVV10": {"on_each_member's_sign": {"agree": 3, "disagree": 0}, "on_each_pair's_order": {"agree": 3, "disagree": 0}, "mean_difference": -0.7, "mean_absolute_difference_as_percent_of_the_mean_size": 1.1, "mean_absolute_difference_in_changes_between_members_as_percent_of_their_mean_size": 19.0}}}]}